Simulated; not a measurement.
{"formula": "Na2BaThTe4", "space_group": "P2/m", "property": "spin–orbit splittings at the band edges", "method": {"name": "r²SCAN with spin–orbit coupling", "program": "dft", "known_error": "In our tests on 11 semiconductors with no atom heavier than tellurium, r²SCAN's split-off energies were typically 5% under the measured ones (in Carrier and Wei, arXiv:cond-mat/0403409), while its gaps are usually too narrow, and its spin splittings have had only one test against measurement (Sakano et al., arXiv:1205.3005)."}, "notes": ["The bands, and so the gap, were made self-consistent with spin–orbit coupling, with no atom moved.", "The crystal has an inversion, which with time reversal keeps every level twofold, so no band's spins are split.", "The remaining notes are on the crystal's structure and ground state.", "The gap in r²SCAN+rVV10 is typically 20 to 30% too narrow, by our tests.", "With spin–orbit coupling a gap in r²SCAN+rVV10 is usually too narrow, so it needn't be nearer the real one than the gap without."], "structure": {"cell": {"a": 7.843, "b": 4.672, "c": 8.265, "beta": 109.82}, "sites": [["Na", "1a", 0, 0, 0], ["Na", "1f", 0, 0.5, 0.5], ["Ba", "1e", 0.5, 0.5, 0], ["Th", "1g", 0.5, 0, 0.5], ["Te", "2m", 0.2495, 0, 0.7218], ["Te", "2n", 0.256, 0.5, 0.2728]], "relaxed_in": "r²SCAN+rVV10", "starting_structure": "a calculated one from the Alexandria database"}, "values": {"r²SCAN_gap_without_the_coupling_eV": 1.63, "r²SCAN_gap_with_the_coupling_eV": 1.44, "valence_top_at": "Γ", "conduction_bottom_at": "Γ", "valence_spin_splitting_meV": 0, "valence_spin_splitting_coefficient_α_eV_Å": 0, "conduction_spin_splitting_meV": 0, "conduction_spin_splitting_coefficient_α_eV_Å": 0}, "ground_state": {"method": "r²SCAN+rVV10", "program": "dft", "energy_above_hull_meV_per_atom": 45, "magnetic_order": "none"}, "notes_on_the_results": {"notes": ["Without the coupling, neither edge is a threefold level that lies clear of the other bands, so no split-off energy is given."]}, "run_times": {"this_property": ["r²SCAN single point, 2 runs (8 atoms): 8 s (32 k-points) and 16 s (140 k-points) on 4 vCPUs (Intel Xeon).", "r²SCAN single point with band energies (8 atoms, 32 k-points, bands at 97 k-points): 5 s on 16 vCPUs (AMD EPYC).", "r²SCAN single point with band energies, 2 runs (8 atoms, 32 k-points): 13 s (bands at 15 k-points) and 16 s (bands at 31 k-points) on 4 vCPUs (Intel Xeon).", "r²SCAN+SOC single point with band energies (8 atoms, 32 k-points, with a search for the band edges over many further k-points): 13 s on 16 vCPUs (Intel Xeon).", "Together these used 8.3 vCPU-minutes."]}}